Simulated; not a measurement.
{"formula": "YNbO2(SeO3)2", "space_group": "Cmce", "property": "effective masses", "method": {"name": "r²SCAN without spin–orbit coupling or phonons, as the bare bands' conductivity masses, averaged over each edge's carriers at 300 K", "program": "The DFT code and BoltzTraP2 26.3.1", "known_error": "In our tests against HSE06 with spin–orbit coupling, r²SCAN's mean masses were 8% off for the electrons of 12 semiconductors and 13% off for the holes of nine, which were mostly too light."}, "notes": ["A carrier's mass is the harmonic mean over directions.", "The distance to the next band is the least at one k-point, among the states within 0.1 eV of the edge.", "Values are capped at 50 mₑ. A heavier mass is only rough, and the interpolation's noise can make it far too light.", "Coordinates of k are in the reciprocal axes of the conventional cell.", "The remaining notes are on the crystal's structure and ground state.", "The gap in r²SCAN is typically 20 to 30% too narrow, by our tests."], "structure": {"cell": {"a": 7.582, "b": 7.964, "c": 21.573}, "sites": [["Y", "8d", 0.246, 0, 0], ["Nb", "8e", 0.25, -0.0016, 0.25], ["Se", "8f", 0, 0.147, 0.1326], ["Se", "8f", 0, 0.1851, 0.4026], ["O", "8e", 0.25, 0.2729, 0.25], ["O", "8f", 0, 0.0138, 0.5655], ["O", "8f", 0, 0.0241, 0.2713], ["O", "8f", 0, 0.0753, 0.0581], ["O", "16g", 0.1759, 0.0295, 0.1581], ["O", "16g", 0.1753, 0.2469, 0.9459]], "relaxed_in": "r²SCAN", "starting_structure": "a calculated one from the Materials Cloud three-dimensional crystals database, as copied in the data set Massive Atomic Diversity"}, "values": {"electron_mass_mₑ": 2.6, "electron_masses_by_direction_mₑ": {"along a": 0.88, "along b": "over 50", "along c": "over 50"}, "electron_density_of_states_mass_mₑ": 8.4, "effective_density_of_conduction_states_at_300_K_per_cm3": 6.1e+20, "conduction_bottom_at": "zone-boundary point k = (0, 1, 0)", "distance_to_the_next_conduction_band_eV": 0.0, "hole_mass_mₑ": 2.1, "hole_masses_by_direction_mₑ": {"along b": 1.2, "along a": 1.7, "along c": "over 50"}, "hole_density_of_states_mass_mₑ": 3.0, "effective_density_of_valence_states_at_300_K_per_cm3": 1.3e+20, "valence_top_at": "Γ", "distance_to_the_next_valence_band_eV": 0.0}, "ground_state": {"method": "r²SCAN", "program": "dft", "energy_above_hull_meV_per_atom": 0, "magnetic_order": "none"}, "notes_on_the_results": {"notes": ["Electrons, whose edge lies at the zone-boundary point k = (0, 1, 0): 0.88 mₑ along a, 130 along b and 650 along c, with a harmonic mean of 2.63. Their density-of-states mass, with all bands and valleys, is 8.37 mₑ. Two bands meet at the edge.", "Holes, whose edge lies at Γ: 1.19 mₑ along b, 1.69 along a and 760 along c, with a harmonic mean of 2.09. Their density-of-states mass, with all bands and valleys, is 3.02 mₑ. Two bands meet at the edge."]}, "run_times": {"this_property": ["r²SCAN single point with band energies, 5 runs (48 atoms, 18 k-points): from 30 s (bands at 31 k-points) to 2.5 min (bands at 320 k-points) on 16 vCPUs (AMD EPYC), summing to 9.0 min.", "BoltzTraP2, band interpolation and Boltzmann transport (48 atoms, 6 bands, 416 irreducible k-points): 2 s on 4 vCPUs (AMD EPYC).", "Together these used 2.4 vCPU-hours."]}}